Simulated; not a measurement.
{"formula": "HfRhIn", "space_group": "Cmcm", "property": "plasma frequency and Fermi velocity", "method": {"name": "r²SCAN", "program": "The DFT code and BoltzTraP2 26.3.1", "known_error": "In our tests on 28 metals, its plasma frequencies missed the measured ones by 13% in the median and were mostly too high, most of all in the magnets Fe and FeSn, at 1.7 and 2.6 times the measured."}, "notes": ["BoltzTraP2 interpolated the bands from 310 irreducible k-points. The sums over the Fermi surface are at 300 K, without spin–orbit coupling. The plasma frequency is Drude's, unscreened. All electrons are taken to have one mean free path λ, which isn't calculated. Correlations that make electrons heavier are left out."], "values": {"plasma_frequency_eV": 3.06, "rms_fermi_velocity_1e5_m_per_s": 4.82, "resistivity_times_mean_free_path_1e-16_ohm_m2": 27.3, "lowest_plasma_frequency_eV": 2.8, "highest_plasma_frequency_eV": 3.26, "resistivity_times_mean_free_path_along_best_axis_1e-16_ohm_m2": 23.4, "resistivity_times_mean_free_path_along_worst_axis_1e-16_ohm_m2": 32.7}, "structure": {"cell": {"a": 4.469, "b": 8.846, "c": 5.626}, "sites": [["Hf", "4c", 0, 0.3043, 0.25], ["Rh", "4c", 0, 0.6195, 0.25], ["In", "4a", 0, 0, 0]], "relaxed_in": "r²SCAN", "starting_structure": "a calculated one from the Alexandria database"}, "ground_state": {"method": "r²SCAN", "program": "dft", "energy_above_hull_meV_per_atom": 83, "magnetic_order": "none"}, "notes_on_the_results": {"notes": ["The plasma frequency is 3.26 eV along b, 3.11 along c and 2.80 along a, with a root mean square of 3.06. On their own k-mesh, these sums have 0.29 states per eV and atom at the Fermi level.", "The resistivity times λ is 23.4 × 10⁻¹⁶ Ω m² along b, 27.2 along c and 32.7 along a, with a harmonic mean of 27.3.", "The remaining notes are on the crystal's structure and ground state.", "Another structure of this formula, one built by analogy with a form of HfRhGa, in space group P-62m, lies 33 meV per atom below the crystal."]}, "run_times": {"this_property": ["r²SCAN single point with band energies (6 atoms, 480 k-points, bands at 136 k-points): 18 s on 4 vCPUs (Intel Xeon).", "r²SCAN single point with band energies, 2 runs (6 atoms, 480 k-points): 11 s (bands at 310 k-points) and 17 s (bands at 320 k-points) on 16 vCPUs (Intel Xeon).", "BoltzTraP2, band interpolation and Boltzmann transport, 2 runs (6 atoms, 4 bands): 7 s (310 irreducible k-points) and 9 s (136 irreducible k-points) on 4 vCPUs (AMD EPYC).", "Together these used 9.7 vCPU-minutes."]}}